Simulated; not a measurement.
{"formula": "Mn3Cr2Ge3O12", "space_group": "Ia-3d", "property": "electric field gradients and quadrupole couplings", "method": {"name": "r²SCAN+U (U = 1.7 eV on Mn and 1 eV on Cr)", "program": "dft", "known_error": "In our tests on 74 crystals, none a known magnet or with a U, 83 quadrupole couplings lay typically 10% from the measured ones, but small ones can be far off, and in four salts with nearly degenerate d orbitals Fe's Mössbauer splittings were mostly 1.6 to 3 times too large."}, "notes": ["The gradients are for atoms at rest. Vzz is the tensor's principal value of largest size. A coupling is the size of eQVzz/h, for the isotope's tabulated quadrupole moment Q (Stone, IAEA, INDC(NDS)-0833, 2021).", "The gradients are those of the magnetic state, whose order, uneven filling of the orbitals or slight distortion can give a site a gradient or an asymmetry that the structure's symmetry forbids. Where it makes a site's atoms differ, the largest is given. An NQR line leaves out the hyperfine field of that order, which would split it.", "The remaining notes are on the crystal's structure and ground state.", "In our tests on oxides, the gap in r²SCAN with a U missed measured ones by 0.5 eV on average, and was about as often too wide as too narrow.", "r²SCAN+U can choose the wrong magnetic order, or give one to a crystal that really has none."], "structure": {"cell": {"a": 12.048}, "sites": [["Mn", "24c", 0.125, 0, 0.25], ["Cr", "16a", 0, 0, 0], ["Ge", "24d", 0.375, 0, 0.25], ["O", "96h", 0.03, 0.0532, 0.6527]], "relaxed_in": "r²SCAN+U (U = 1.7 eV on Mn and 1 eV on Cr)", "starting_structure": "a measured one from the Crystallography Open Database"}, "values": {"sites": {"Mn": {"Vzz_1e21_V_per_m2": -2.7, "asymmetry": 0.47, "Vzz_axis": "along ⟨100⟩", "isotope": "55Mn", "quadrupole_coupling_size_MHz": 21.6, "highest_NQR_line_MHz": 6.22}, "Cr": {"Vzz_1e21_V_per_m2": -0.139, "asymmetry": 0.0, "isotope": "53Cr", "quadrupole_coupling_size_MHz": 0.504, "highest_NQR_line_MHz": 0.252}, "Ge": {"Vzz_1e21_V_per_m2": -4.53, "asymmetry": 0.0, "isotope": "73Ge", "quadrupole_coupling_size_MHz": 21.5, "highest_NQR_line_MHz": 3.58}, "O": {"Vzz_1e21_V_per_m2": 8.52, "asymmetry": 0.32, "isotope": "17O", "quadrupole_coupling_size_MHz": 5.27, "highest_NQR_line_MHz": 1.55}}}, "ground_state": {"method": "r²SCAN+U", "program": "dft", "energy_above_hull_meV_per_atom": 10, "magnetic_order": "ferromagnetic"}, "notes_on_the_results": {"notes": ["By Löwdin's projections, Mn's d orbitals hold 5.19 electrons, and dxy + dx²−y² − (dxz + dyz)/2 − dz² is −0.02, with z along the axis of Vzz. These counts move charge from anions to cations, so they compare only between sites with like neighbours, and to about 0.03 electron. A positive imbalance makes Vzz more positive, but uneven p orbitals, which aren't counted, often outweigh it."]}, "run_times": {"this_property": ["r²SCAN+U single point with electric field gradients (80 atoms, 4×4×4 k-mesh, spin-polarised): 1.7 min on 16 vCPUs (AMD EPYC).", "r²SCAN+U single point (80 atoms, 4×4×4 k-mesh, spin-polarised): 2.0 min on 16 vCPUs (AMD EPYC).", "Together these used 59 vCPU-minutes."]}}